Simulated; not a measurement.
{"property": "adsorption energy", "adsorbate": "SiH2(NMe2)2", "adsorbate_name": "bis(dimethylamino)silane", "adsorbate_formula": "C4H14N2Si", "surface": "a free monolayer of MoS₂", "series": ["Adsorption of the dimethylaminosilanes on a free monolayer of MoS₂, changing the number of amino groups", "Adsorption of the disubstituted silanes, SiH2X2, on a free monolayer of MoS₂, changing the group X"], "definition": "The energy of the slab with one adsorbate, less those of the relaxed clean slab and the free adsorbate, so that a negative one means binding. It has no zero-point, thermal or spin–orbit term.", "method": "Plane-wave PAW DFT, with a dipole correction and Gaussian smearing of 0.01 eV, extrapolated to none. r²SCAN+rVV10 relaxed the slabs at a cutoff of 570 eV with a shifted 2×2 mesh. rev-vdW-DF2, RPBE-D3, HSE06-D3 and ωB97M-V are self-consistent single points on those structures, at 510 eV (570 for ωB97M-V). D3 is the dftd3 library's, with zero damping for RPBE and Becke–Johnson damping for HSE06. The free adsorbate is in a box, at Γ, relaxed from a conformer that the learned potential OrbMol chose. The DFT code's cutoffs are the middle of a smooth edge, and its single points have its search for lower electronic states. The slab's runs have no spin, and that with the adsorbate was tested for a magnetic state.", "slab": "The sheet has the bulk crystal's lattice, and one atom is held so that it can't drift. Its cell has 32 S and 16 Mo, and one adsorbate on one side, which is 0.72 per nm².", "search": "The learned potential PET-MAD with D3 and another learned potential proposed poses from 240 starts and 48 further moves. DFT took a few steps in 10 trials, and went on to relax 4. The search was for the whole molecule, and didn't look for its reactions, whose products may lie much lower. Starts were put in contact, so a barrier may lie between the gas and a structure here.", "known_errors": "Against 9 measured energies of hydrocarbons, N₂ and CO on graphite or graphene, r²SCAN+rVV10 passed our check. It missed them by 0.01 eV on average (3% of their mean), and changes between like cases by 0.02 eV (7%). The other methods' errors in the energies were 6% in rev-vdW-DF2 and 6% in RPBE-D3. None of those adsorbates had Si, so this case counts as unchecked. In 76 adsorptions of molecules on silicon and, less often, its oxide and nitride, mostly weak ones, the mean differences from our values corrected to CCSD(T) were 8% (0.05 eV) for r²SCAN+rVV10, 10% for rev-vdW-DF2, 12% for ωB97M-V, 15% for RPBE-D3 and 17% for HSE06-D3. In 70 random cases, two searches that were at least as thorough as this one differed by over 0.05 eV in five (by up to 1.2 eV, or about 50%), and in a sixth only one of them found a minimum with the molecule whole. So a lower structure is missed in a few per cent or more. In 25 cases, 1.3 to 2 times the area moved the energy by 0.02 eV on average (1%), and 0.19 at most. In 27 cases on nine crystalline faces, a slab half as thick again moved it by 0.01 eV on average (1%) and 0.08 at most, but on rutile TiO₂(110) the thickness moved it by up to 0.3 eV (12%).", "adsorption_energy_eV": {"r²SCAN+rVV10": -0.46, "rev-vdW-DF2": -0.47, "RPBE-D3": -0.53, "HSE06-D3": -0.67, "ωB97M-V": -0.58}, "agreement": "The 5 functionals agree on the sign. They span 0.21 eV, or 46% of r²SCAN+rVV10's value.", "in_r²SCAN+rVV10": {"geometry": {"about": "A bond here is a distance within 0.4 Å of the sum of two covalent radii, or 0.3 Å with H.", "binding": "No atom of it is within bonding distance of the surface, and it has no ordinary hydrogen bond.", "pair_that_comes_nearest_to_a_bond_ang": {"adsorbate H to surface S": 2.92}, "height_of_its_lowest_N_over_the_outermost_S_ang": 3.05, "its_most_changed_bonds_free_and_adsorbed_ang": {"Si–N": [[1.712, 1.728], [1.712, 1.716]]}, "largest_move_in_the_slab_but_for_H_ang": {"S": 0.01}, "shortest_distance_to_its_periodic_images_ang": 7.8}, "parts_of_the_energy_eV": {"straining_the_slab": 0.0, "straining_the_adsorbate": 0.04, "joining_the_two_in_those_shapes": -0.5}, "rVV10's_term_within_the_whole_eV": -0.36, "bader_charges_e": {"net_on_the_adsorbate's_atoms": 0.03}, "dipole_of_the_free_adsorbate_debye": 0.91, "shift_of_the_vacuum_level_on_adsorption_eV": -0.45, "structure": {"about": "In Å, from the slab's nearest atom, with z along the outward normal.", "cell_ang": [[12.693, 0.0, 0.0], [-6.346, 10.992, 0.0], [0.0, 0.0, 24.0]], "adsorbate": ["Si -3.21 -1.89 3.38", "H -4.29 -1.05 2.80", "H -3.03 -3.23 2.75", "C -4.34 -1.22 5.82", "N -3.69 -2.22 4.99", "C -3.16 -3.33 5.75", "H -4.76 -0.42 5.20", "H -5.17 -1.67 6.39", "H -3.65 -0.76 6.54", "H -3.96 -3.83 6.32", "H -2.72 -4.07 5.08", "H -2.39 -3.02 6.47", "C -1.68 0.39 3.29", "N -1.75 -1.04 3.06", "C -0.47 -1.70 3.27", "H -0.94 0.85 2.63", "H -2.65 0.86 3.07", "H -1.40 0.64 4.32", "H -0.55 -2.76 3.04", "H -0.11 -1.60 4.31", "H 0.29 -1.27 2.61"], "nearest_atoms_of_the_slab": ["S 0.00 0.00 0.00", "S -1.58 -2.75 0.00", "S -3.17 0.00 0.00", "S 1.59 -2.75 0.00", "S -4.76 -2.75 0.00", "S -1.58 2.75 0.01", "S -3.17 -5.49 0.01", "S -6.34 0.00 0.01", "S 3.17 0.00 0.01", "S 1.59 2.75 0.01"]}}, "orbital_levels_from_the_vacuum_eV": {"about": "A thin slab's edges differ from a thick crystal's, and may be those of either face. An empty level within 1.2 eV of the vacuum is left out.", "r²SCAN+rVV10": {"clean_slab_over_the_whole_zone": {"highest_filled": -6.16, "lowest_empty": -4.4}, "free_adsorbate": {"highest_filled": -5.19}, "clean_slab_on_the_mesh": {"highest_filled": -6.19, "lowest_empty": -4.34}, "with_the_adsorbate_on_the_mesh": {"highest_filled": -4.91, "lowest_empty": -3.89, "shares_of_those_on_the_adsorbate": [0.97, 0.0]}}, "HSE06": {"clean_slab_over_the_whole_zone": {"highest_filled": -6.38, "lowest_empty": -4.23}, "free_adsorbate": {"highest_filled": -5.87}, "clean_slab_on_the_mesh": {"highest_filled": -6.44, "lowest_empty": -4.16}, "with_the_adsorbate_on_the_mesh": {"highest_filled": -5.53, "lowest_empty": -3.77, "shares_of_those_on_the_adsorbate": [0.97, 0.0]}}}, "runs_below": "They are those on the slab with its adsorbate, and any that ran out of memory. The references' had like inputs, and are left out with their warnings. The first steps were stopped after six on purpose, which the DFT code can call a failure.", "run_times": ["relaxations with a learned potential, and not DFT (69 atoms): 43 s on one shared H100.", "search for poses with the learned potential PET-MAD-S 1.6.0 and D3 (69 atoms): 876 s on 16 vCPUs (AMD EPYC).", "r²SCAN+rVV10 first steps from several poses in the DFT code, 3 runs (69 atoms): 472 to 1,118 s each on 8 vCPUs (AMD EPYC, Intel Xeon).", "r²SCAN+rVV10 relaxation, 3 runs (69 atoms): 41 to 162 s each on 8 vCPUs (AMD EPYC, Intel Xeon).", "r²SCAN+rVV10 single point, 2 runs (69 atoms): 927 to 1,166 s each on 8 vCPUs (Intel Xeon).", "rev-vdW-DF2 and RPBE single points (69 atoms): 53 s on 8 vCPUs (AMD EPYC).", "HSE06 single point (69 atoms): 964 s on 8 vCPUs (AMD EPYC).", "run in the DFT code that needed more memory: 2,326 s on 8 vCPUs (Intel Xeon).", "ωB97M-V single point (69 atoms): 4,862 s on 16 vCPUs (Intel Xeon)."]}